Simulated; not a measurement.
{"formula": "Ag2Cu2NpS4", "space_group": "C2/m", "property": "refractive index and optical absorption", "method": {"name": "r²SCAN by independent particles, moved to HSE06's gap, without excitons, local fields, phonons or spin–orbit coupling", "program": "dft", "known_error": "We have no test on magnets, and in our tests on 54 other crystals with direct gaps over 1.2 eV, it missed the refractive index measured below the gap by 3% on average."}, "notes": ["Spin–orbit coupling, which is left out, splits a partly filled f shell, and may change the gap and this spectrum markedly.", "The onsets share the error of HSE06's gap. We have no test on such magnets, and in our tests on four magnetic dioxides of actinides HSE06 missed the measured gap by 0.3 eV on average.", "The remaining notes are on the crystal's structure and ground state.", "A partly filled 5f shell has several states in r²SCAN, and a calculation can end in one that is up to 0.1 eV per atom above the lowest, with another gap and another ranking of the magnetic orders.", "The ground state's moments on neptunium are the spins alone, without the orbital moments that spin–orbit coupling brings. The real moments on neptunium, and their order, may be quite different, or they may vanish.", "r²SCAN puts the filled 5f levels of neptunium too high and the empty ones too low, so the real gap may be much wider than r²SCAN's.", "r²SCAN can choose the wrong magnetic order, or give one to a crystal that really has none."], "caution": "Some of these results are doubtful; see the notes after them.", "structure": {"cell": {"a": 13.877, "b": 3.89, "c": 7.484, "beta": 121.29}, "sites": [["Ag", "4i", 0.135, 0, 0.7302], ["Cu", "4i", 0.3186, 0, 0.6173], ["Np", "2a", 0, 0, 0], ["S", "4i", 0.2261, 0, 0.2503], ["S", "4i", 0.4902, 0, 0.2452]], "relaxed_in": "r²SCAN", "starting_structure": "a calculated one from the Alexandria database"}, "values": {"refractive_index_at_long_wavelengths": 2.96, "electronic_permittivity": 8.75, "refractive_index_at_589_nm": 3.45, "refractive_index_at_589_nm_by_polarisation": {"at 20° from c": 3.23, "at 31° from b": 3.47, "at 56° from a": 3.67}, "birefringence_at_long_wavelengths": 0.282, "birefringence_at_589_nm": 0.44, "abbe_number": null, "onset_of_direct_absorption_at_1_per_μm_eV": 1.7, "onset_above_band_gap_eV": 0.37, "onset_of_direct_absorption_at_10_per_μm_eV": 2.01, "direct_absorption_at_589_nm_per_μm": 11, "efficiency_of_an_ideal_solar_cell_0.5_μm_thick_by_direct_absorption_percent": 24.0}, "ground_state": {"method": "r²SCAN", "program": "dft", "energy_above_hull_meV_per_atom": 28, "magnetic_order": "antiferromagnetic"}, "notes_on_the_results": {"notes": ["Every transition is moved up by 0.86 eV, which makes the least direct gap 1.49 eV, as in HSE06. The band gap in HSE06 is 1.33 eV, and without phonons nothing is absorbed between the two.", "The transition across r²SCAN's least direct gap is forbidden or nearly so: its Kane energy 2|p|²/m is under 0.01 eV. The first transition at that point whose mean Kane energy is 1 eV or more lies 2.43 eV higher.", "Some polarisation reaches 1 per μm at 1.51 eV, and at 1.76 eV all of them do, a spread of 0.26 eV. The first polarisation lies nearly perpendicular to the ac plane and the last at 7° from c, 82° apart. In between, the strongest absorption falls back to 1.3 per μm, at 1.68 eV.", "Up to 8 eV, the mean ε₂, smoothed by 0.1 eV, has a peak of 8.3 at 3.9 eV.", "Light of 589 nm lies above the direct gap, so the index there is the real part of a complex one, which we haven't tested and which can change fast with the wavelength. The mean index doesn't rise from 656 nm to 486, where it is 3.57 and 3.27, so it has no Abbe number.", "Sunlight (AM1.5G) offers 35.2 mA/cm² above the band gap of 1.33 eV, of which a film 500 nm thick on a mirror, with no reflection at its front, absorbs 25.3 by direct transitions. With only the radiative loss of a perfect absorber with that gap, a film's efficiency would be 24.0%. That is as uncertain as the absorption near the edge.", "The shift exceeds the gap that it corrects, so the strength of the absorption near the edge is uncertain. Where that absorption is strong, the index is uncertain too, even at long wavelengths. In a magnet one shift for all transitions is crude, and those within an ion's own shell, which colour many such crystals, are missing. With Np, spin–orbit coupling could lower the edge by anything from almost nothing to about 1.2 eV, and no value from this spectrum is corrected for that. If p, d or f levels of Np form a band edge, spin–orbit coupling mixes them, which can brighten a weak or forbidden transition, though not one that parity forbids, and can shrink the spread between polarisations. r²SCAN misplaces the f levels of Np, so the transitions from or to them are unreliable."]}, "run_times": {"this_property": ["HSE06 single point with band energies, 2 runs (18 atoms, 3×3×3 k-mesh, bands at 8 k-points, spin-polarised): 16 to 31 min each on 16 vCPUs (Intel Xeon).", "PBEsol+U single point, 2 runs (18 atoms, 8 k-points, spin-polarised): 1.8 to 6.2 min each on 4 vCPUs (Intel Xeon).", "PBEsol+U search for the lowest filling of the orbitals (18 atoms, 8 k-points, spin-polarised, light settings): 7.3 min on 4 vCPUs (Intel Xeon).", "r²SCAN single point with independent-particle optics, 2 runs (18 atoms, 120 k-points, spin-polarised): 2.5 min (1 k-point for the optics, 50 empty bands) and 62 min (92 empty bands, k·p interpolation between the k-points) on 16 vCPUs (Intel Xeon).", "Together these used 31 vCPU-hours."]}}